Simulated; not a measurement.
{"formula": "MgNiAu2", "space_group": "P4/mmm", "property": "Mössbauer parameters", "of": {"nucleus": "197Au"}, "method": {"name": "r²SCAN", "program": "dft", "known_error": "Those of linear gold(I) were 11 to 38% too small, and those of square-planar gold(III) up to 1.9 mm/s off, most of all where the measured one is near zero."}, "notes": ["Spin–orbit coupling is left out, which can move the gradients at and beside Au. In our tests it moved some heavy elements' by next to nothing, and Bi's in Bi₂Se₃ by over half.", "The line was fitted to shifts from −1.47 to +2.45 mm/s, so one outside that range may be further off."], "values": {"sites": {"Au": {"isomer_shift_mm_per_s": null, "quadrupole_splitting_mm_per_s": -1.49, "Vzz_1e21_V_per_m2": -13.1, "asymmetry": 0.65, "Vzz_axis": "at right angles to c"}}}, "structure": {"cell": {"a": 4.03, "c": 3.755}, "sites": [["Mg", "1a", 0, 0, 0], ["Ni", "1c", 0.5, 0.5, 0], ["Au", "2e", 0, 0.5, 0.5]], "relaxed_in": "r²SCAN", "starting_structure": "a calculated one from the Alexandria database"}, "ground_state": {"method": "r²SCAN", "program": "dft", "energy_above_hull_meV_per_atom": 52, "magnetic_order": "none"}, "notes_on_the_results": {"notes": ["The parameters are for atoms at rest. Velocities are for the γ ray of 77.3 keV. The splitting has the sign of eQVzz, for the ground level's tabulated quadrupole moment Q of +547 mb (Stone, IAEA, INDC(NDS)-0833, 2021).", "At Au the isomer shift comes out as +2.69 mm/s.", "By Löwdin's projections in the DFT code, Au's d orbitals hold 9.76 electrons, and dxy + dx²−y² − (dxz + dyz)/2 − dz² is +0.03, with z along the axis of Vzz. These counts move charge from anions to cations, so they compare only between sites with like neighbours, and to about 0.03 electron. A positive imbalance makes Vzz more positive, but uneven p orbitals, which aren't counted, often outweigh it.", "The isomer shift is against a source in Pt, from the density at the nucleus by a straight line that is fitted to the measured shifts of 12 sites. It misses those by nearly a fifth of their range, so the shift isn't given as a value."]}, "run_times": {"this_property": ["r²SCAN single point with electric field gradients (4 atoms, 16,000 k-points): 85 s on 4 vCPUs (Intel Xeon).", "r²SCAN single point with electric field gradients on a coarser k-mesh as a check (4 atoms, 6,000 k-points): 47 s on 4 vCPUs (Intel Xeon).", "r²SCAN single point (4 atoms, 3,528 k-points): 27 s on 4 vCPUs (AMD EPYC).", "Together these used 11 vCPU-minutes."]}}